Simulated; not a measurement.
{"formula": "La2NiPt0.5Mn0.5O6", "space_group": "P2_1/c", "property": "random alloy", "of": {"alloy": "La2NiPt1-xMnxO6", "x": 0.5}, "method": {"name": "r²SCAN+U (U = 2.4 eV on Ni and 1.7 eV on Mn) on a special quasirandom cell of 120 atoms, at 0 K and without the entropy of mixing; the gap is HSE06's without spin–orbit coupling, from that cell's highest filled level to its lowest empty one", "program": "The DFT code, and icet 4.0 for the arrangement", "known_error": "In our tests on 44 magnetic insulators of 3d metals, HSE06 missed the measured gap, mostly an edge of absorption, by 0.7 eV on average, and was usually too wide."}, "notes": ["The gap is that of one small arrangement, whose outermost levels may lie on a few atoms, so it can differ in a larger cell.", "In our tests two codes' mixing energies differed by up to 1.3 meV per atom, which here would be 0.05 eV in the interaction parameter.", "r²SCAN+U can choose the wrong magnetic order for an end member, or give one to a crystal that really has none.", "Spin–orbit coupling is left out, which may narrow the gap.", "The cell has only 12 shared sites, so it is a rough stand-in for a random alloy.", "The distances are means over each shared site's 6 nearest atoms."], "values": {"band_gap_eV": 2.86, "mixing_energy_meV_per_atom": 5.4, "interaction_parameter_eV_per_shared_site": 0.215, "formation_energy_eV_per_atom": -2.647, "net_spin_moment_μB_per_atom": 0.35, "mean_sizes_of_spin_moments_in_atomic_spheres_μB": {"Ni": 1.66, "Mn": 2.76, "Pt": 0.06}, "density_g_per_cm3": 7.65, "volume_Å3_per_atom": 12.1, "volume_above_vegards_law_percent": 0.2, "mean_nearest_neighbour_distances_Å": {"Pt–O": 2.02, "Mn–O": 1.92}}, "structure": {"cell": {"a": 5.55, "b": 5.563, "c": 9.608, "beta": 125.34}, "sites": [["La", "4e", 0.2422, 0.0365, 0.7497], ["Ni", "2a", 0, 0, 0], [{"Pt": 0.5, "Mn": 0.5}, "2d", 0.5, 0, 0.5], ["O", "4e", 0.1784, 0.2095, 0.4587], ["O", "4e", 0.25, 0.7191, 0.4582], ["O", "4e", 0.3325, 0.0149, 0.2553]], "relaxed_in": "r²SCAN+U", "starting_structure": "one between the relaxed La2NiPtO6 and La2NiMnO6, both begun in the structure of La2NiPtO6, which is a calculated one from the Open Quantum Materials Database"}, "ground_state": {"method": "r²SCAN+U", "program": "dft", "energy_above_hull_meV_per_atom": 5}, "notes_on_the_results": {"notes": ["The cell's spins were started in the ferromagnetic order that was found for La2NiMnO6. Another cell, which was started in La2NiPtO6's order, gave a mixing energy of 8.7 meV per atom, at x = 0.5. No other start was tried, so a lower state may exist, and a real alloy's spins may be disordered. The mixing energy is taken from each end member's own lowest state, which for La2NiPtO6 is antiferromagnetic.", "The structure is the supercell's average, in La2NiPtO6's symmetry, and the atoms lie up to 0.10 Å from its sites. A learned potential took the relaxation's first steps, and DFT finished it.", "The formation energy is relative to double hcp La, Ni's fitted energy, Mn's fitted energy, fcc Pt and O₂'s fitted energy."]}, "run_times": {"this_property": ["r²SCAN+U single point, 4 runs (20 atoms): from 9 s (36 k-points, light settings) to 22 s (36 k-points, spin-polarised) on 4 vCPUs (AMD EPYC), summing to 62 s.", "r²SCAN+U single point, 10 runs (spin-polarised): from 9 s (20 atoms, 36 k-points, light settings) to 52 s (40 atoms, 80 k-points) on 16 vCPUs, summing to 3.5 min.", "r²SCAN+U relaxation (20 atoms, 36 k-points, spin-polarised, 6 steps): 11 s on 16 vCPUs (AMD EPYC).", "r²SCAN+U single point with band energies, 4 runs (40 atoms, spin-polarised): from 30 s (12 k-points, bands at 12 k-points) to 84 s (80 k-points, bands at 38 k-points) on 16 vCPUs (AMD EPYC), summing to 4.2 min.", "r²SCAN+U+SOC single point with band energies (40 atoms, 12 k-points, bands at 12 k-points): 6.3 min on 16 vCPUs (AMD EPYC).", "The learned potential PET-OMat, first guess at the structure, which DFT may not use (20 atoms): 9 s on 4 vCPUs (AMD EPYC).", "r²SCAN+U single point, 7 runs (20 atoms): from 9 s (36 k-points, light settings) to 24 s (36 k-points, spin-polarised) on 4 vCPUs (AMD EPYC), summing to 98 s.", "r²SCAN+U single point, 22 runs (spin-polarised): from 8 s (20 atoms, 36 k-points, light settings) to 10 min (120 atoms, 36 k-points) on 16 vCPUs (AMD EPYC), summing to 24 min.", "r²SCAN+U relaxation, 5 runs (spin-polarised): from 15 s (20 atoms, 36 k-points, 5 steps) to 4.5 min (120 atoms, 8 k-points, 6 steps) on 16 vCPUs (AMD EPYC), summing to 9.6 min.", "r²SCAN+U single point with band energies, 5 runs (spin-polarised): from 26 s (20 atoms, 200 k-points, bands at 10 k-points) to 18 min (120 atoms, 32 k-points, bands at 52 k-points) on 16 vCPUs (AMD EPYC), summing to 34 min.", "The learned potential PET-OMat, relaxations of the shaken end members, with the choice of their supercell, 2 runs (120 atoms): 47 to 54 s each on 4 vCPUs (AMD EPYC).", "icet and the learned potential PET-OMat, search for a special quasirandom structure, and its relaxation to start DFT from, 2 runs (120 atoms): 54 to 61 s each on 4 vCPUs (AMD EPYC).", "HSE06 single point with band energies (120 atoms, 4 k-points, bands at 1 k-point, spin-polarised): 4.2 min on 32 vCPUs (AMD EPYC).", "Together these used 24 vCPU-hours.", "Of these, the runs added for a random alloy's supercell (methods run: r²SCAN+U, a learned potential, HSE06) used 23 vCPU-hours.", "A calculation may also rest on runs that weren't added for it.", "Its runs, timed or not, include those on its pure end members."]}}